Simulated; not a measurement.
{"material": "amorphous La₀.₇Ca₀.₃O₁.₃₅ on 4H-SiC", "family": "amorphous insulators on GaN and silicon carbide", "design": {"channel": "4H-SiC", "host": "La", "guest": "Ca", "share": 0.3, "nitrogen": 0}, "what": "one periodic stack of amorphous La₀.₇Ca₀.₃O₁.₃₅ and 4H-SiC(0001), with two interfaces", "formula": "Ca11La26C120H24O62Si120", "method": "Quenched from the melt with the learned potential PET-MAD, and partly relaxed in r²SCAN with the channel's inner planes held. The barriers use this stack's line-up, HSE06 edges for the channel, and dielectric-dependent PBE0 edges for the vibrating glass. The channel is two mirrored halves, whose backs are capped with hydrogen and face each other across a gap.", "check_against_measurements": {"summary": "Barriers for holes were compared with 18 photoemission values from three groups, mostly of simple oxides on GaN. A change of insulator within one group's values was 0.63 eV off, against 1.03 eV for predicting no change, but among the metal oxides alone it was hardly better than predicting no change. Barriers for electrons failed the same check (1.6 eV off, no better than no change), and oxynitrides, the interface's own dipole and the other properties are unchecked.", "properties": {"barrier for holes": {"bar": "missed, with an error in a change of 0.63 eV, where 0.5 was allowed and predicting no change gives 1.03", "least_change_taken_as_resolved": "0.65 eV"}}, "failed": {"barrier for electrons": "an error in a change of 1.63 eV, against a bar of 0.50 and 1.60 for predicting no change"}}, "known_limit": "Against 12 measured cases on GaN and SiC, ten of this method's conduction edges were within about 0.8 eV, as often high as low. MgO's was about 3 eV too low, and that of an oxide of Al and Ti 1.5 eV too high. So a change in the barrier for electrons between insulators was no better than predicting none.", "caveats": ["By our own rule, a cell is partly crystallised if its cations' strongest Bragg peak is over half a perfect crystal's. Glassy ones have 0.15 to 0.4 of it, and some lie between.", "The hybrid's gaps of these glasses can miss those of real films by about 2 eV either way. Silica's is 9.9 eV against a measured 8.9 (Afanas'ev and Stesmans, 2000), and MgO's barriers on GaN are 2.3 eV for holes and 0.1 for electrons, against a measured 1.2 and 2.8 (Supardan and colleagues, 2019)."], "quench_ps": 13.8, "partly_crystallised": false, "strongest_bragg_peak_of_the_cations": 0.461, "barriers_ev": {"electrons": -0.183, "holes": 1.984}, "r2scan_gap_at_one_k_point_ev": 1.774, "largest_force_left_ev_angstrom": 0.291, "structure_from_learned_potential": {"lattice_angstrom": [[9.228, 5.328, 0.0], [-9.228, 5.328, 0.0], [0.0, 0.0, 47.495]], "sites_fractional": [["Si", 0.0031, 0.5059, 0.5768], ["Si", 0.169, 0.8383, 0.5779], ["Si", 0.9969, 0.9984, 0.5788], ["Si", 0.1706, 0.3341, 0.5792], ["Si", 0.3339, 0.671, 0.5786], ["Si", 0.3405, 0.1689, 0.5783], ["Si", 0.4987, 0.5032, 0.5766], ["Si", 0.665, 0.8314, 0.5773], ["Si", 0.5067, 0.0044, 0.5764], ["Si", 0.67, 0.3349, 0.5688], ["Si", 0.8247, 0.6599, 0.5782], ["Si", 0.8394, 0.1767, 0.5777], ["C", 0.1694, 0.6721, 0.5641], ["C", 0.3371, 0.0028, 0.564], ["C", 0.1693, 0.1656, 0.5653], ["C", 0.3328, 0.5026, 0.5644], ["C", 0.5006, 0.8346, 0.5638], ["C", 0.5021, 0.3365, 0.5634], ["C", 0.6655, 0.6666, 0.5633], ["C", 0.8329, 0.0032, 0.5649], ["C", 0.6709, 0.1689, 0.5624], ["C", 0.8356, 0.5023, 0.5624], ["C", 0.9963, 0.8304, 0.5653], ["C", 0.006, 0.3387, 0.5641], ["Si", 0.1678, 0.6678, 0.5244], ["Si", 0.3331, 0.9999, 0.5243], ["Si", 0.1667, 0.1661, 0.525], ["Si", 0.3327, 0.5008, 0.5245], ["Si", 0.4995, 0.8329, 0.5242], ["Si", 0.4994, 0.3337, 0.5232], ["Si", 0.6666, 0.6672, 0.524], ["Si", 0.8336, 0.0006, 0.5247], ["Si", 0.6675, 0.1662, 0.5228], ["Si", 0.8345, 0.5012, 0.5229], ["Si", 0.999, 0.8328, 0.5249], ["Si", 0.0018, 0.3342, 0.5245], ["C", 0.1667, 0.5, 0.5108], ["C", 0.3333, 0.8333, 0.5108], ["C", 0.1667, 1.0, 0.5108], ["C", 0.3333, 0.3333, 0.5108], ["C", 0.5, 0.6667, 0.5108], ["C", 0.5, 0.1667, 0.5108], ["C", 0.6667, 0.5, 0.5108], ["C", 0.8333, 0.8333, 0.5108], ["C", 0.6667, 1.0, 0.5108], ["C", 0.8333, 0.3333, 0.5108], ["C", 0.0, 0.6667, 0.5108], ["C", 0.0, 0.1667, 0.5108], ["Si", 0.1667, 0.5, 0.471], ["Si", 0.3333, 0.8333, 0.471], ["Si", 0.1667, 1.0, 0.471], ["Si", 0.3333, 0.3333, 0.471], ["Si", 0.5, 0.6667, 0.471], ["Si", 0.5, 0.1667, 0.471], ["Si", 0.6667, 0.5, 0.471], ["Si", 0.8333, 0.8333, 0.471], ["Si", 0.6667, 1.0, 0.471], ["Si", 0.8333, 0.3333, 0.471], ["Si", 0.0, 0.6667, 0.471], ["Si", 0.0, 0.1667, 0.471], ["C", 0.1667, 0.6667, 0.4577], ["C", 0.3333, 0.0, 0.4577], ["C", 0.1667, 0.1667, 0.4577], ["C", 0.3333, 0.5, 0.4577], ["C", 0.5, 0.8333, 0.4577], ["C", 0.5, 0.3333, 0.4577], ["C", 0.6667, 0.6667, 0.4577], ["C", 0.8333, 0.0, 0.4577], ["C", 0.6667, 0.1667, 0.4577], ["C", 0.8333, 0.5, 0.4577], ["C", 0.0, 0.8333, 0.4577], ["C", 0.0, 0.3333, 0.4577], ["Si", 0.1667, 0.6667, 0.4179], ["Si", 0.3333, 0.0, 0.4179], ["Si", 0.1667, 0.1667, 0.4179], ["Si", 0.3333, 0.5, 0.4179], ["Si", 0.5, 0.8333, 0.4179], ["Si", 0.5, 0.3333, 0.4179], ["Si", 0.6667, 0.6667, 0.4179], ["Si", 0.8333, 0.0, 0.4179], ["Si", 0.6667, 0.1667, 0.4179], ["Si", 0.8333, 0.5, 0.4179], ["Si", 0.0, 0.8333, 0.4179], ["Si", 0.0, 0.3333, 0.4179], ["C", 1.0, 0.5, 0.4048], ["C", 0.1667, 0.8333, 0.4048], ["C", 0.0, 0.0, 0.4048], ["C", 0.1667, 0.3333, 0.4048], ["C", 0.3333, 0.6667, 0.4048], ["C", 0.3333, 0.1667, 0.4048], ["C", 0.5, 0.5, 0.4048], ["C", 0.6667, 0.8333, 0.4048], ["C", 0.5, 1.0, 0.4048], ["C", 0.6667, 0.3333, 0.4048], ["C", 0.8333, 0.6667, 0.4048], ["C", 0.8333, 0.1667, 0.4048], ["Si", 1.0, 0.5, 0.3649], ["Si", 0.1667, 0.8333, 0.3649], ["Si", 0.0, 0.0, 0.3649], ["Si", 0.1667, 0.3333, 0.3649], ["Si", 0.3333, 0.6667, 0.3649], ["Si", 0.3333, 0.1667, 0.3649], ["Si", 0.5, 0.5, 0.3649], ["Si", 0.6667, 0.8333, 0.3649], ["Si", 0.5, 1.0, 0.3649], ["Si", 0.6667, 0.3333, 0.3649], ["Si", 0.8333, 0.6667, 0.3649], ["Si", 0.8333, 0.1667, 0.3649], ["C", 0.1667, 0.6667, 0.3517], ["C", 0.3333, 0.0, 0.3517], ["C", 0.1667, 0.1667, 0.3517], ["C", 0.3333, 0.5, 0.3517], ["C", 0.5, 0.8333, 0.3517], ["C", 0.5, 0.3333, 0.3517], ["C", 0.6667, 0.6667, 0.3517], ["C", 0.8333, 0.0, 0.3517], ["C", 0.6667, 0.1667, 0.3517], ["C", 0.8333, 0.5, 0.3517], ["C", 0.0, 0.8333, 0.3517], ["C", 0.0, 0.3333, 0.3517], ["H", 0.1667, 0.6667, 0.3291], ["H", 0.3333, 0.0, 0.3291], ["H", 0.1667, 0.1667, 0.3291], ["H", 0.3333, 0.5, 0.3291], ["H", 0.5, 0.8333, 0.3291], ["H", 0.5, 0.3333, 0.3291], ["H", 0.6667, 0.6667, 0.3291], ["H", 0.8333, 0.0, 0.3291], ["H", 0.6667, 0.1667, 0.3291], ["H", 0.8333, 0.5, 0.3291], ["H", 0.0, 0.8333, 0.3291], ["H", 0.0, 0.3333, 0.3291], ["Si", 0.0004, 0.503, 0.0], ["Si", 0.1684, 0.8344, 0.9985], ["Si", 0.9994, 0.9981, 0.005], ["Si", 0.1601, 0.3295, 0.0007], ["Si", 0.3314, 0.6666, 0.9984], ["Si", 0.327, 0.1647, 0.0004], ["Si", 0.4958, 0.4975, 0.9989], ["Si", 0.6677, 0.8291, 0.9988], ["Si", 0.4993, 0.0041, 0.9996], ["Si", 0.6638, 0.3341, 0.9992], ["Si", 0.8343, 0.6659, 0.9979], ["Si", 0.8309, 0.1656, 0.9999], ["C", 0.1675, 0.6684, 0.0132], ["C", 0.3318, 0.0003, 0.0133], ["C", 0.1642, 0.1669, 0.015], ["C", 0.3297, 0.4986, 0.0126], ["C", 0.501, 0.8341, 0.0118], ["C", 0.4965, 0.332, 0.013], ["C", 0.6656, 0.6637, 0.0125], ["C", 0.8302, 0.9982, 0.0135], ["C", 0.6663, 0.1682, 0.0132], ["C", 0.8317, 0.5, 0.0129], ["C", 0.0002, 0.8309, 0.0132], ["C", 0.9962, 0.3328, 0.0135], ["Si", 0.1672, 0.6672, 0.0526], ["Si", 0.3331, 0.9998, 0.0528], ["Si", 0.1665, 0.1668, 0.054], ["Si", 0.3328, 0.5001, 0.0525], ["Si", 0.5, 0.8332, 0.0522], ["Si", 0.4997, 0.3334, 0.0526], ["Si", 0.6664, 0.6658, 0.0523], ["Si", 0.8326, 0.9995, 0.0534], ["Si", 0.6667, 0.1673, 0.0528], ["Si", 0.8328, 0.5, 0.0525], ["Si", 0.0001, 0.8325, 0.0531], ["Si", 0.9992, 0.3336, 0.053], ["C", 0.1667, 0.5, 0.0662], ["C", 0.3333, 0.8333, 0.0662], ["C", 0.1667, 1.0, 0.0662], ["C", 0.3333, 0.3333, 0.0662], ["C", 0.5, 0.6667, 0.0662], ["C", 0.5, 0.1667, 0.0662], ["C", 0.6667, 0.5, 0.0662], ["C", 0.8333, 0.8333, 0.0662], ["C", 0.6667, 1.0, 0.0662], ["C", 0.8333, 0.3333, 0.0662], ["C", 0.0, 0.6667, 0.0662], ["C", 0.0, 0.1667, 0.0662], ["Si", 0.1667, 0.5, 0.106], ["Si", 0.3333, 0.8333, 0.106], ["Si", 0.1667, 1.0, 0.106], ["Si", 0.3333, 0.3333, 0.106], ["Si", 0.5, 0.6667, 0.106], ["Si", 0.5, 0.1667, 0.106], ["Si", 0.6667, 0.5, 0.106], ["Si", 0.8333, 0.8333, 0.106], ["Si", 0.6667, 1.0, 0.106], ["Si", 0.8333, 0.3333, 0.106], ["Si", 0.0, 0.6667, 0.106], ["Si", 0.0, 0.1667, 0.106], ["C", 0.1667, 0.6667, 0.1193], ["C", 0.3333, 0.0, 0.1193], ["C", 0.1667, 0.1667, 0.1193], ["C", 0.3333, 0.5, 0.1193], ["C", 0.5, 0.8333, 0.1193], ["C", 0.5, 0.3333, 0.1193], ["C", 0.6667, 0.6667, 0.1193], ["C", 0.8333, 0.0, 0.1193], ["C", 0.6667, 0.1667, 0.1193], ["C", 0.8333, 0.5, 0.1193], ["C", 0.0, 0.8333, 0.1193], ["C", 0.0, 0.3333, 0.1193], ["Si", 0.1667, 0.6667, 0.1591], ["Si", 0.3333, 0.0, 0.1591], ["Si", 0.1667, 0.1667, 0.1591], ["Si", 0.3333, 0.5, 0.1591], ["Si", 0.5, 0.8333, 0.1591], ["Si", 0.5, 0.3333, 0.1591], ["Si", 0.6667, 0.6667, 0.1591], ["Si", 0.8333, 0.0, 0.1591], ["Si", 0.6667, 0.1667, 0.1591], ["Si", 0.8333, 0.5, 0.1591], ["Si", 0.0, 0.8333, 0.1591], ["Si", 0.0, 0.3333, 0.1591], ["C", 1.0, 0.5, 0.1722], ["C", 0.1667, 0.8333, 0.1722], ["C", 0.0, 0.0, 0.1722], ["C", 0.1667, 0.3333, 0.1722], ["C", 0.3333, 0.6667, 0.1722], ["C", 0.3333, 0.1667, 0.1722], ["C", 0.5, 0.5, 0.1722], ["C", 0.6667, 0.8333, 0.1722], ["C", 0.5, 1.0, 0.1722], ["C", 0.6667, 0.3333, 0.1722], ["C", 0.8333, 0.6667, 0.1722], ["C", 0.8333, 0.1667, 0.1722], ["Si", 1.0, 0.5, 0.2121], ["Si", 0.1667, 0.8333, 0.2121], ["Si", 0.0, 0.0, 0.2121], ["Si", 0.1667, 0.3333, 0.2121], ["Si", 0.3333, 0.6667, 0.2121], ["Si", 0.3333, 0.1667, 0.2121], ["Si", 0.5, 0.5, 0.2121], ["Si", 0.6667, 0.8333, 0.2121], ["Si", 0.5, 1.0, 0.2121], ["Si", 0.6667, 0.3333, 0.2121], ["Si", 0.8333, 0.6667, 0.2121], ["Si", 0.8333, 0.1667, 0.2121], ["C", 0.1667, 0.6667, 0.2253], ["C", 0.3333, 0.0, 0.2253], ["C", 0.1667, 0.1667, 0.2253], ["C", 0.3333, 0.5, 0.2253], ["C", 0.5, 0.8333, 0.2253], ["C", 0.5, 0.3333, 0.2253], ["C", 0.6667, 0.6667, 0.2253], ["C", 0.8333, 0.0, 0.2253], ["C", 0.6667, 0.1667, 0.2253], ["C", 0.8333, 0.5, 0.2253], ["C", 0.0, 0.8333, 0.2253], ["C", 0.0, 0.3333, 0.2253], ["H", 0.1667, 0.6667, 0.2479], ["H", 0.3333, 0.0, 0.2479], ["H", 0.1667, 0.1667, 0.2479], ["H", 0.3333, 0.5, 0.2479], ["H", 0.5, 0.8333, 0.2479], ["H", 0.5, 0.3333, 0.2479], ["H", 0.6667, 0.6667, 0.2479], ["H", 0.8333, 0.0, 0.2479], ["H", 0.6667, 0.1667, 0.2479], ["H", 0.8333, 0.5, 0.2479], ["H", 0.0, 0.8333, 0.2479], ["H", 0.0, 0.3333, 0.2479], ["La", 0.5531, 0.8943, 0.9337], ["La", 0.312, 0.777, 0.7805], ["O", 0.3291, 0.8005, 0.8434], ["La", 0.8052, 0.2002, 0.8081], ["La", 0.1753, 0.1244, 0.6438], ["O", 0.6341, 0.8063, 0.8344], ["La", 0.2948, 0.4403, 0.9309], ["O", 0.0313, 0.3416, 0.729], ["La", 0.1896, 0.2946, 0.7577], ["La", 0.0859, 0.7231, 0.8473], ["O", 0.5676, 0.8816, 0.6651], ["O", 0.369, 0.1834, 0.6123], ["O", 0.7961, 0.6215, 0.6117], ["O", 0.8407, 0.1983, 0.6114], ["O", 0.1683, 0.8334, 0.9647], ["O", 0.658, 0.3313, 0.9649], ["O", 0.1731, 0.185, 0.9104], ["Ca", 0.1584, 0.3899, 0.8189], ["O", 0.7488, 0.0647, 0.723], ["La", 0.4766, 0.4749, 0.712], ["O", 0.2708, 0.55, 0.7829], ["O", 0.9667, 0.5896, 0.8852], ["O", 0.8011, 0.0197, 0.9088], ["O", 0.5529, 0.8445, 0.7705], ["Ca", 0.2123, 0.9966, 0.713], ["O", 0.3235, 0.053, 0.6708], ["O", 0.6926, 0.2916, 0.8972], ["O", 0.4151, 0.9864, 0.9076], ["O", 0.2398, 0.2096, 0.8022], ["La", 0.1456, 0.673, 0.931], ["La", 0.3775, 0.9161, 0.6436], ["O", 0.8897, 0.5482, 0.7328], ["O", 0.2549, 0.2483, 0.7133], ["O", 0.2884, 0.8203, 0.7321], ["O", 0.063, 0.0225, 0.7485], ["O", 0.6563, 0.8148, 0.6113], ["O", 0.8314, 0.1548, 0.9656], ["La", 0.9748, 0.1058, 0.7051], ["Ca", 0.8371, 0.3329, 0.9403], ["O", 0.6207, 0.5217, 0.672], ["La", 0.5627, 0.6528, 0.7949], ["O", 0.9465, 0.1411, 0.7854], ["Ca", 0.0245, 0.3778, 0.6387], ["La", 0.4604, 0.1987, 0.9325], ["O", 0.1752, 0.3298, 0.6134], ["O", 0.0887, 0.7645, 0.7967], ["La", 0.5295, 0.8498, 0.7138], ["La", 0.0451, 0.9709, 0.7972], ["O", 0.8116, 0.7656, 0.7832], ["La", 0.4997, 0.0409, 0.8642], ["Ca", 0.9905, 0.6896, 0.6375], ["O", 0.0044, 0.9078, 0.6858], ["La", 0.6558, 0.4654, 0.8712], ["O", 0.6826, 0.8298, 0.9644], ["Ca", 0.8328, 0.69, 0.7013], ["Ca", 0.7899, 0.9273, 0.7561], ["La", 0.4904, 0.2917, 0.7985], ["La", 0.9232, 0.3365, 0.8764], ["Ca", 0.6079, 0.4001, 0.6314], ["O", 0.3717, 0.6803, 0.9095], ["O", 0.3036, 0.1603, 0.9669], ["O", 0.0047, 0.5087, 0.966], ["O", 0.3385, 0.6814, 0.6132], ["O", 0.4938, 0.4943, 0.6107], ["O", 0.1769, 0.8527, 0.6124], ["O", 0.3667, 0.6012, 0.696], ["O", 0.5013, 0.0189, 0.9655], ["O", 0.3314, 0.6676, 0.964], ["La", 0.9867, 0.0818, 0.9418], ["O", 0.845, 0.6734, 0.9642], ["O", 0.6852, 0.7002, 0.887], ["La", 0.8599, 0.5739, 0.7813], ["O", 0.5332, 0.0253, 0.61], ["O", 0.9863, 0.9926, 0.6131], ["O", 0.705, 0.2968, 0.7771], ["O", 0.7286, 0.1078, 0.8517], ["La", 0.4921, 0.6498, 0.6445], ["La", 0.4516, 0.6675, 0.8657], ["O", 0.059, 0.9359, 0.8488], ["O", 0.0628, 0.4115, 0.9155], ["O", 0.9919, 0.1771, 0.662], ["O", 0.6685, 0.7354, 0.7223], ["O", 0.9664, 0.4397, 0.8269], ["O", 0.9946, 0.5203, 0.6102], ["O", 0.0371, 0.5679, 0.6703], ["O", 0.3534, 0.4516, 0.8452], ["Ca", 0.7866, 0.0102, 0.6369], ["O", 0.4685, 0.2243, 0.8476], ["La", 0.8288, 0.9401, 0.8649], ["La", 0.2323, 0.1994, 0.8636], ["La", 0.1277, 0.5773, 0.7114], ["O", 0.1419, 0.3049, 0.9669], ["O", 0.0281, 0.21, 0.8513], ["O", 0.4885, 0.4947, 0.9647], ["Ca", 0.6728, 0.6336, 0.936], ["Ca", 0.8004, 0.291, 0.7344], ["O", 0.665, 0.5048, 0.817], ["O", 0.4662, 0.4332, 0.7631], ["O", 0.4839, 0.4078, 0.905]]}, "structure_after_r2scan": {"lattice_angstrom": [[9.228, 5.328, 0.0], [-9.228, 5.328, 0.0], [0.0, 0.0, 47.495]], "sites_fractional": [["Si", 0.0025, 0.504, 0.5773], ["Si", 0.1681, 0.8366, 0.5782], ["Si", 0.9965, 0.9971, 0.5785], ["Si", 0.1714, 0.3333, 0.579], ["Si", 0.3342, 0.6689, 0.5788], ["Si", 0.3408, 0.1682, 0.5777], ["Si", 0.5002, 0.5033, 0.5766], ["Si", 0.6652, 0.8312, 0.5774], ["Si", 0.5046, 0.0026, 0.5768], ["Si", 0.6698, 0.3337, 0.567], ["Si", 0.8261, 0.661, 0.5781], ["Si", 0.8391, 0.1758, 0.5779], ["C", 0.1691, 0.6703, 0.5645], ["C", 0.3362, 0.0012, 0.5641], ["C", 0.1691, 0.1648, 0.5653], ["C", 0.3336, 0.5016, 0.5644], ["C", 0.5004, 0.8338, 0.5641], ["C", 0.5024, 0.3362, 0.5631], ["C", 0.6665, 0.6669, 0.5633], ["C", 0.8329, 0.0028, 0.5649], ["C", 0.6699, 0.1673, 0.5626], ["C", 0.8357, 0.5016, 0.5627], ["C", 0.997, 0.8302, 0.5652], ["C", 0.0058, 0.3377, 0.5644], ["Si", 0.1678, 0.6674, 0.5247], ["Si", 0.3328, 0.9992, 0.5244], ["Si", 0.1665, 0.1656, 0.525], ["Si", 0.333, 0.5009, 0.5246], ["Si", 0.4992, 0.8326, 0.5245], ["Si", 0.4994, 0.3338, 0.5228], ["Si", 0.6667, 0.6674, 0.5241], ["Si", 0.8336, 0.0006, 0.5248], ["Si", 0.6673, 0.1657, 0.5228], ["Si", 0.8346, 0.5011, 0.5228], ["Si", 0.9991, 0.8327, 0.5249], ["Si", 0.002, 0.3341, 0.5246], ["C", 0.1667, 0.5, 0.5108], ["C", 0.3333, 0.8333, 0.5108], ["C", 0.1667, 1.0, 0.5108], ["C", 0.3333, 0.3333, 0.5108], ["C", 0.5, 0.6667, 0.5108], ["C", 0.5, 0.1667, 0.5108], ["C", 0.6667, 0.5, 0.5108], ["C", 0.8333, 0.8333, 0.5108], ["C", 0.6667, 1.0, 0.5108], ["C", 0.8333, 0.3333, 0.5108], ["C", 0.0, 0.6667, 0.5108], ["C", 0.0, 0.1667, 0.5108], ["Si", 0.1667, 0.5, 0.471], ["Si", 0.3333, 0.8333, 0.471], ["Si", 0.1667, 1.0, 0.471], ["Si", 0.3333, 0.3333, 0.471], ["Si", 0.5, 0.6667, 0.471], ["Si", 0.5, 0.1667, 0.471], ["Si", 0.6667, 0.5, 0.471], ["Si", 0.8333, 0.8333, 0.471], ["Si", 0.6667, 1.0, 0.471], ["Si", 0.8333, 0.3333, 0.471], ["Si", 0.0, 0.6667, 0.471], ["Si", 0.0, 0.1667, 0.471], ["C", 0.1667, 0.6667, 0.4577], ["C", 0.3333, 0.0, 0.4577], ["C", 0.1667, 0.1667, 0.4577], ["C", 0.3333, 0.5, 0.4577], ["C", 0.5, 0.8333, 0.4577], ["C", 0.5, 0.3333, 0.4577], ["C", 0.6667, 0.6667, 0.4577], ["C", 0.8333, 0.0, 0.4577], ["C", 0.6667, 0.1667, 0.4577], ["C", 0.8333, 0.5, 0.4577], ["C", 0.0, 0.8333, 0.4577], ["C", 0.0, 0.3333, 0.4577], ["Si", 0.1667, 0.6667, 0.4179], ["Si", 0.3333, 0.0, 0.4179], ["Si", 0.1667, 0.1667, 0.4179], ["Si", 0.3333, 0.5, 0.4179], ["Si", 0.5, 0.8333, 0.4179], ["Si", 0.5, 0.3333, 0.4179], ["Si", 0.6667, 0.6667, 0.4179], ["Si", 0.8333, 0.0, 0.4179], ["Si", 0.6667, 0.1667, 0.4179], ["Si", 0.8333, 0.5, 0.4179], ["Si", 0.0, 0.8333, 0.4179], ["Si", 0.0, 0.3333, 0.4179], ["C", 1.0, 0.5, 0.4048], ["C", 0.1667, 0.8333, 0.4048], ["C", 0.0, 0.0, 0.4048], ["C", 0.1667, 0.3333, 0.4048], ["C", 0.3333, 0.6667, 0.4048], ["C", 0.3333, 0.1667, 0.4048], ["C", 0.5, 0.5, 0.4048], ["C", 0.6667, 0.8333, 0.4048], ["C", 0.5, 1.0, 0.4048], ["C", 0.6667, 0.3333, 0.4048], ["C", 0.8333, 0.6667, 0.4048], ["C", 0.8333, 0.1667, 0.4048], ["Si", 1.0, 0.5, 0.3649], ["Si", 0.1667, 0.8333, 0.3649], ["Si", 0.0, 0.0, 0.3649], ["Si", 0.1667, 0.3333, 0.3649], ["Si", 0.3333, 0.6667, 0.3649], ["Si", 0.3333, 0.1667, 0.3649], ["Si", 0.5, 0.5, 0.3649], ["Si", 0.6667, 0.8333, 0.3649], ["Si", 0.5, 1.0, 0.3649], ["Si", 0.6667, 0.3333, 0.3649], ["Si", 0.8333, 0.6667, 0.3649], ["Si", 0.8333, 0.1667, 0.3649], ["C", 0.1667, 0.6667, 0.3517], ["C", 0.3333, 0.0, 0.3517], ["C", 0.1667, 0.1667, 0.3517], ["C", 0.3333, 0.5, 0.3517], ["C", 0.5, 0.8333, 0.3517], ["C", 0.5, 0.3333, 0.3517], ["C", 0.6667, 0.6667, 0.3517], ["C", 0.8333, 0.0, 0.3517], ["C", 0.6667, 0.1667, 0.3517], ["C", 0.8333, 0.5, 0.3517], ["C", 0.0, 0.8333, 0.3517], ["C", 0.0, 0.3333, 0.3517], ["H", 0.1667, 0.6667, 0.3291], ["H", 0.3333, 0.0, 0.3291], ["H", 0.1667, 0.1667, 0.3291], ["H", 0.3333, 0.5, 0.3291], ["H", 0.5, 0.8333, 0.3291], ["H", 0.5, 0.3333, 0.3291], ["H", 0.6667, 0.6667, 0.3291], ["H", 0.8333, 0.0, 0.3291], ["H", 0.6667, 0.1667, 0.3291], ["H", 0.8333, 0.5, 0.3291], ["H", 0.0, 0.8333, 0.3291], ["H", 0.0, 0.3333, 0.3291], ["Si", 0.0015, 0.5053, 0.9995], ["Si", 0.1683, 0.8358, 0.9993], ["Si", 0.9987, 0.9975, 0.0105], ["Si", 0.1598, 0.3318, 1.0], ["Si", 0.3321, 0.6668, 0.9992], ["Si", 0.3274, 0.1643, 0.0001], ["Si", 0.496, 0.4971, 0.9982], ["Si", 0.6644, 0.8278, 0.9998], ["Si", 0.4985, 0.003, 0.9997], ["Si", 0.6655, 0.3337, 0.9986], ["Si", 0.8319, 0.6671, 0.9977], ["Si", 0.831, 0.1664, 0.999], ["C", 0.1679, 0.6693, 0.0132], ["C", 0.332, 0.001, 0.0134], ["C", 0.1641, 0.1678, 0.0146], ["C", 0.3301, 0.4981, 0.0123], ["C", 0.5001, 0.8343, 0.0124], ["C", 0.4973, 0.3319, 0.0123], ["C", 0.664, 0.6631, 0.0127], ["C", 0.8304, 0.9985, 0.0133], ["C", 0.6666, 0.1675, 0.0128], ["C", 0.8321, 0.5015, 0.0122], ["C", 0.999, 0.8306, 0.0136], ["C", 0.9961, 0.3338, 0.0129], ["Si", 0.1674, 0.6673, 0.0526], ["Si", 0.3338, 0.0, 0.0528], ["Si", 0.1673, 0.1679, 0.0544], ["Si", 0.3327, 0.5, 0.0523], ["Si", 0.4994, 0.8329, 0.0524], ["Si", 0.5002, 0.3332, 0.0522], ["Si", 0.6653, 0.6647, 0.0523], ["Si", 0.8318, 0.9999, 0.0539], ["Si", 0.667, 0.1677, 0.0525], ["Si", 0.8323, 0.4998, 0.0521], ["Si", 0.9998, 0.8314, 0.0539], ["Si", 0.999, 0.3341, 0.0526], ["C", 0.1667, 0.5, 0.0662], ["C", 0.3333, 0.8333, 0.0662], ["C", 0.1667, 1.0, 0.0662], ["C", 0.3333, 0.3333, 0.0662], ["C", 0.5, 0.6667, 0.0662], ["C", 0.5, 0.1667, 0.0662], ["C", 0.6667, 0.5, 0.0662], ["C", 0.8333, 0.8333, 0.0662], ["C", 0.6667, 1.0, 0.0662], ["C", 0.8333, 0.3333, 0.0662], ["C", 0.0, 0.6667, 0.0662], ["C", 0.0, 0.1667, 0.0662], ["Si", 0.1667, 0.5, 0.106], ["Si", 0.3333, 0.8333, 0.106], ["Si", 0.1667, 1.0, 0.106], ["Si", 0.3333, 0.3333, 0.106], ["Si", 0.5, 0.6667, 0.106], ["Si", 0.5, 0.1667, 0.106], ["Si", 0.6667, 0.5, 0.106], ["Si", 0.8333, 0.8333, 0.106], ["Si", 0.6667, 1.0, 0.106], ["Si", 0.8333, 0.3333, 0.106], ["Si", 0.0, 0.6667, 0.106], ["Si", 0.0, 0.1667, 0.106], ["C", 0.1667, 0.6667, 0.1193], ["C", 0.3333, 0.0, 0.1193], ["C", 0.1667, 0.1667, 0.1193], ["C", 0.3333, 0.5, 0.1193], ["C", 0.5, 0.8333, 0.1193], ["C", 0.5, 0.3333, 0.1193], ["C", 0.6667, 0.6667, 0.1193], ["C", 0.8333, 0.0, 0.1193], ["C", 0.6667, 0.1667, 0.1193], ["C", 0.8333, 0.5, 0.1193], ["C", 0.0, 0.8333, 0.1193], ["C", 0.0, 0.3333, 0.1193], ["Si", 0.1667, 0.6667, 0.1591], ["Si", 0.3333, 0.0, 0.1591], ["Si", 0.1667, 0.1667, 0.1591], ["Si", 0.3333, 0.5, 0.1591], ["Si", 0.5, 0.8333, 0.1591], ["Si", 0.5, 0.3333, 0.1591], ["Si", 0.6667, 0.6667, 0.1591], ["Si", 0.8333, 0.0, 0.1591], ["Si", 0.6667, 0.1667, 0.1591], ["Si", 0.8333, 0.5, 0.1591], ["Si", 0.0, 0.8333, 0.1591], ["Si", 0.0, 0.3333, 0.1591], ["C", 1.0, 0.5, 0.1722], ["C", 0.1667, 0.8333, 0.1722], ["C", 0.0, 0.0, 0.1722], ["C", 0.1667, 0.3333, 0.1722], ["C", 0.3333, 0.6667, 0.1722], ["C", 0.3333, 0.1667, 0.1722], ["C", 0.5, 0.5, 0.1722], ["C", 0.6667, 0.8333, 0.1722], ["C", 0.5, 1.0, 0.1722], ["C", 0.6667, 0.3333, 0.1722], ["C", 0.8333, 0.6667, 0.1722], ["C", 0.8333, 0.1667, 0.1722], ["Si", 1.0, 0.5, 0.2121], ["Si", 0.1667, 0.8333, 0.2121], ["Si", 0.0, 0.0, 0.2121], ["Si", 0.1667, 0.3333, 0.2121], ["Si", 0.3333, 0.6667, 0.2121], ["Si", 0.3333, 0.1667, 0.2121], ["Si", 0.5, 0.5, 0.2121], ["Si", 0.6667, 0.8333, 0.2121], ["Si", 0.5, 1.0, 0.2121], ["Si", 0.6667, 0.3333, 0.2121], ["Si", 0.8333, 0.6667, 0.2121], ["Si", 0.8333, 0.1667, 0.2121], ["C", 0.1667, 0.6667, 0.2253], ["C", 0.3333, 0.0, 0.2253], ["C", 0.1667, 0.1667, 0.2253], ["C", 0.3333, 0.5, 0.2253], ["C", 0.5, 0.8333, 0.2253], ["C", 0.5, 0.3333, 0.2253], ["C", 0.6667, 0.6667, 0.2253], ["C", 0.8333, 0.0, 0.2253], ["C", 0.6667, 0.1667, 0.2253], ["C", 0.8333, 0.5, 0.2253], ["C", 0.0, 0.8333, 0.2253], ["C", 0.0, 0.3333, 0.2253], ["H", 0.1667, 0.6667, 0.2479], ["H", 0.3333, 0.0, 0.2479], ["H", 0.1667, 0.1667, 0.2479], ["H", 0.3333, 0.5, 0.2479], ["H", 0.5, 0.8333, 0.2479], ["H", 0.5, 0.3333, 0.2479], ["H", 0.6667, 0.6667, 0.2479], ["H", 0.8333, 0.0, 0.2479], ["H", 0.6667, 0.1667, 0.2479], ["H", 0.8333, 0.5, 0.2479], ["H", 0.0, 0.8333, 0.2479], ["H", 0.0, 0.3333, 0.2479], ["La", 0.5842, 0.9164, 0.933], ["La", 0.3322, 0.7592, 0.7853], ["O", 0.3636, 0.8028, 0.8415], ["La", 0.7711, 0.1162, 0.8067], ["La", 0.1804, 0.119, 0.6417], ["O", 0.6683, 0.785, 0.8311], ["La", 0.2976, 0.4336, 0.9291], ["O", 0.0439, 0.324, 0.7295], ["La", 0.1997, 0.2704, 0.7582], ["La", 0.1192, 0.7362, 0.8536], ["O", 0.5706, 0.8737, 0.6667], ["O", 0.3727, 0.187, 0.6116], ["O", 0.801, 0.6236, 0.6116], ["O", 0.8392, 0.1968, 0.6116], ["O", 0.1631, 0.8395, 0.9655], ["O", 0.6649, 0.3287, 0.9641], ["O", 0.152, 0.1769, 0.9116], ["Ca", 0.143, 0.3492, 0.8171], ["O", 0.7642, 0.0433, 0.7232], ["La", 0.4763, 0.4532, 0.7111], ["O", 0.2833, 0.533, 0.7828], ["O", 0.9201, 0.5448, 0.8723], ["O", 0.8151, 0.9785, 0.9124], ["O", 0.5816, 0.853, 0.7741], ["Ca", 0.2115, 0.9733, 0.7137], ["O", 0.3063, 0.0264, 0.6699], ["O", 0.6863, 0.2469, 0.8996], ["O", 0.3726, 0.9499, 0.9079], ["O", 0.2472, 0.1873, 0.8029], ["La", 0.1867, 0.6975, 0.9337], ["La", 0.3739, 0.8979, 0.6439], ["O", 0.9059, 0.5205, 0.7376], ["O", 0.2576, 0.2263, 0.7118], ["O", 0.3045, 0.8037, 0.7348], ["O", 0.0803, 0.0053, 0.7502], ["O", 0.6575, 0.8156, 0.6114], ["O", 0.8321, 0.1506, 0.9646], ["La", 0.9892, 0.0967, 0.7035], ["Ca", 0.8543, 0.3421, 0.9393], ["O", 0.629, 0.5084, 0.6724], ["La", 0.5938, 0.6365, 0.7896], ["O", 0.9553, 0.1147, 0.7863], ["Ca", 0.0321, 0.3778, 0.6388], ["La", 0.4617, 0.1875, 0.9334], ["O", 0.1777, 0.3284, 0.6132], ["O", 0.1046, 0.7401, 0.8045], ["La", 0.5369, 0.8319, 0.7163], ["La", 0.0547, 0.9447, 0.7989], ["O", 0.8393, 0.7389, 0.7808], ["La", 0.5092, 0.0356, 0.8678], ["Ca", 0.9892, 0.686, 0.6394], ["O", 0.9913, 0.8766, 0.6901], ["La", 0.6665, 0.4522, 0.8696], ["O", 0.6783, 0.8308, 0.9655], ["Ca", 0.8365, 0.6626, 0.7086], ["Ca", 0.8183, 0.9128, 0.7551], ["La", 0.4955, 0.2606, 0.7974], ["La", 0.9266, 0.3148, 0.873], ["Ca", 0.6197, 0.4032, 0.6306], ["O", 0.4318, 0.691, 0.9103], ["O", 0.2981, 0.1575, 0.9666], ["O", 0.0127, 0.5167, 0.9655], ["O", 0.3394, 0.6749, 0.6135], ["O", 0.4987, 0.4927, 0.6107], ["O", 0.1738, 0.8492, 0.6128], ["O", 0.3755, 0.5885, 0.6953], ["O", 0.4971, 0.0123, 0.9654], ["O", 0.3344, 0.6692, 0.9647], ["La", 0.999, 0.0622, 0.9449], ["O", 0.8432, 0.6858, 0.9641], ["O", 0.6947, 0.6718, 0.8854], ["La", 0.8796, 0.528, 0.7884], ["O", 0.5279, 0.0219, 0.6105], ["O", 0.9858, 0.9899, 0.6129], ["O", 0.7018, 0.2529, 0.778], ["O", 0.7291, 0.0713, 0.8551], ["La", 0.4996, 0.6467, 0.6448], ["La", 0.4729, 0.6623, 0.8629], ["O", 0.0762, 0.9249, 0.8517], ["O", 0.0846, 0.4501, 0.9108], ["O", 0.9966, 0.172, 0.661], ["O", 0.6577, 0.6995, 0.7283], ["O", 0.9381, 0.3692, 0.8215], ["O", 0.9907, 0.5154, 0.6109], ["O", 0.0528, 0.5699, 0.6717], ["O", 0.3267, 0.4365, 0.8488], ["Ca", 0.7876, 0.009, 0.6372], ["O", 0.4746, 0.2054, 0.8466], ["La", 0.8461, 0.9196, 0.8661], ["La", 0.2484, 0.1991, 0.8655], ["La", 0.1365, 0.5634, 0.7136], ["O", 0.1421, 0.3064, 0.9661], ["O", 0.0283, 0.178, 0.8519], ["O", 0.4905, 0.4948, 0.9638], ["Ca", 0.6728, 0.6519, 0.9352], ["Ca", 0.8131, 0.2676, 0.7367], ["O", 0.6648, 0.4773, 0.8153], ["O", 0.4689, 0.399, 0.7617], ["O", 0.461, 0.3648, 0.902]]}, "definitions": "The barrier for holes is the channel's valence edge less the insulator's, and that for electrons is the insulator's conduction edge less the channel's. By our own rule, the glass's valence edge passes over one filled level for every 20 anions, which in oxides usually puts it 0.2 to 0.7 eV under the highest, and with nitrogen can put it further. Its conduction edge passes over up to as many empty levels that are spread over fewer than ten atoms.", "run_times": ["r²SCAN and HSE06 on the channel's crystal (8 atoms): 8 s on 16 vCPUs (Intel Xeon).", "melt, quench and vibrations of the glass with PET-MAD, 6 runs (94 atoms): 1,163 to 2,725 s each on 4 vCPUs (AMD EPYC, Intel Xeon).", "r²SCAN relaxation of the glass in the DFT code, 6 runs (94 atoms): 136 to 873 s each on 16 vCPUs (AMD EPYC, Intel Xeon).", "levels of the glass in the DFT code, once with HSE06 and twice with dielectric-dependent PBE0, 6 runs (94 atoms): 455 to 808 s each on 16 vCPUs (AMD EPYC, Intel Xeon).", "melt and quench of the insulator on the channel with PET-MAD, 10 runs (267 atoms): 797 to 1,412 s each on 16 vCPUs (AMD EPYC, Intel Xeon).", "r²SCAN relaxation of the stack in the DFT code, 10 runs (363 atoms): 233 to 572 s each on 16 vCPUs (AMD EPYC, Intel Xeon)."]}